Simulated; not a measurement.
{"formula": "CsCaNpBr6", "space_group": "P-31c", "property": "relaxed structure and formation energy", "method": {"name": "r²SCAN+U (U = 1 eV on Np)", "program": "dft", "known_error": "On 18 oxides and halides of Np and Pu in our tests, each left out of the fit of its elements' energies, it missed measured formation enthalpies by 0.04 eV per atom on average, but, partly against estimated enthalpies, it put some halides 0.05 to 0.27 too low."}, "notes": ["A learned potential took the relaxation's first steps, and DFT finished it. No distortion of lower symmetry was looked for, except any that an order of spins or orbitals brings, so the crystal may be unstable against one.", "The values with spin–orbit coupling rest on a further run, with no atom moved and the spins started along c. All the others leave it out.", "The hull is built from a list of measured and predicted phases of these elements, in the same method. Most of those were relaxed by a learned potential and then loosely by DFT, which in a few left the potential's cell as it was.", "The energies of the metals with a U, and of O₂, F₂ and Cl₂, each have a shift that is fitted to measured formation enthalpies.", "In our tests on halides, partly against estimated enthalpies, the method favoured trivalent Np too much, by up to 0.25 eV per atom, which bears on the energy above the hull.", "The formation energy is relative to bcc Cs, fcc Ca, Np's fitted energy and solid Br₂.", "Our list of phases has no other structure of this formula, so none was compared.", "The moments on neptunium are the spins alone, without the orbital moment, which opposes the spin and is usually as large or larger. The real moments on neptunium, and their order, may be quite different, or they may vanish.", "Neptunium has no stable isotope, so this crystal is radioactive.", "The formation energy isn't corrected for spin–orbit coupling.", "In our tests on NpO₂ and PuO₂, the gap in r²SCAN+U was 0.9 to 1.4 eV too narrow (against the measured gaps in McCleskey et al., J. Appl. Phys. 113, 013515, 2013).", "With spin–orbit coupling a gap in r²SCAN+U is usually too narrow, so it needn't be nearer the real one than the gap without.", "r²SCAN+U can choose the wrong magnetic order, or give one to a crystal that really has none."], "caution": "Some of these results are doubtful; see the notes after them.", "values": {"formation_energy_eV_per_atom": -2.106, "energy_above_hull_meV_per_atom": 25, "band_gap_eV": 2.85, "gap_is_direct": true, "least_direct_gap_eV": 2.85, "density_g_per_cm3": 3.74, "volume_Å3_per_atom": 43.88, "magnetic_order": "ferromagnetic", "kind_of_order_is_decided_in_this_method": false, "net_moment_μB_per_formula_unit": 4.0, "band_gap_with_spin_orbit_eV": 2.72, "dimensions_of_bonding": 3, "is_polar": false, "nearest_neighbours_Å": {"Ca–Br": 2.9, "Np–Br": 2.92, "Cs–Br": 3.65}, "neighbours": {"Cs": "6 Br at 3.65 Å [CsBr₆ octahedron, angles 85 to 95°]", "Ca": "6 Br at 2.90 Å [CaBr₆ octahedron, angles 82 to 97°]", "Np": "6 Br at 2.92 Å [NpBr₆ octahedron, angles 82 to 97°]", "Br": "1 Ca at 2.90 Å, 1 Np at 2.92 Å and 1 Cs at 3.65 Å"}, "lowest_mixture_of_other_formulas": [{"formula": "CsCaBr3", "space_group": "I4/mcm", "share_of_atoms": 0.556, "formation_energy_eV_per_atom": -2.256, "structure_is_by_analogy": true}, {"formula": "NpBr3", "space_group": "P6_3/m", "share_of_atoms": 0.444, "formation_energy_eV_per_atom": -1.975, "structure_is_from": "the Materials Project"}], "energy_above_that_mixture_meV_per_atom": 25}, "structure": {"cell": {"a": 7.605, "c": 15.768}, "sites": [["Cs", "2b", 0, 0, 0], ["Ca", "2c", "1/3", "2/3", 0.25], ["Np", "2d", "2/3", "1/3", 0.25], ["Br", "12i", -0.002, 0.3724, 0.6456]], "relaxed_in": "r²SCAN+U (U = 1 eV on Np)", "before_relaxation": {"source": "a calculated one from the Alexandria database", "space_group": "P-31c", "cell": {"a": 7.643, "c": 15.802}, "sites": [["Cs", "2b", 0, 0, 0], ["Ca", "2c", "1/3", "2/3", 0.25], ["Np", "2d", "2/3", "1/3", 0.25], ["Br", "12i", 0.0016, 0.3805, 0.6447]]}}, "notes_on_the_results": {"notes": ["Through its 6 Br, Ca shares edges with 3 Np. Through its 6 Br, Np shares edges with 3 Ca. That count leaves out Cs.", "The magnetic order is undecided, since the lowest states are too close to rank with confidence. The spins lie 7.6 Å or more apart and hardly couple, so they would be paramagnetic at all but the lowest temperatures.", "Occupations of the f shells' natural orbitals, out of 1 for each spin, with U = 1 eV on Np: Np, majority 1.00 × 4, 0.04, 0.02 × 2 and minority 0.04, 0.03 × 2, 0.01 × 3, 0.00. These 5f orbitals are found without spin–orbit coupling, which would mix them, so the real states are combinations of them.", "The electrons with a U may settle in several states, and this is the lowest that a search found in this cell.", "The band gap is direct, at Γ. Both edges of the gap belong to the majority spin. The conduction bands are as low at M, to within 0.01 eV."]}, "run_times": {"relaxation_and_ground_state": ["The learned potential PET-OMat, first guess at the structure, which DFT may not use (18 atoms): 9 s on 4 vCPUs (Intel Xeon).", "r²SCAN+U single point, 7 runs (18 atoms, spin-polarised): from 30 s (12 k-points, light settings) to 76 s (18 k-points) on 4 vCPUs, summing to 6.5 min.", "r²SCAN+U single point, 4 runs (36 atoms, spin-polarised, light settings): from 29 s (9 k-points) to 73 s (16 k-points) on 16 vCPUs (Intel Xeon), summing to 3.2 min.", "r²SCAN+U search for the lowest filling of the orbitals, 2 runs (18 atoms, 4 k-points, spin-polarised, light settings): 40 to 41 s each on 4 vCPUs (Intel Xeon).", "r²SCAN+U relaxation, 3 runs (18 atoms, spin-polarised): from 60 s (75 k-points, 2 steps) to 2.4 min (18 k-points, 9 steps) on 16 vCPUs (Intel Xeon), summing to 5.3 min.", "r²SCAN+U single point with band energies, 3 runs (18 atoms, spin-polarised): from 46 s (75 k-points, bands at 20 k-points) to 55 s (12 k-points, bands at 15 k-points) on 16 vCPUs (Intel Xeon), summing to 2.5 min.", "r²SCAN+U+SOC single point with band energies, 2 runs (18 atoms, 12 k-points): 2.5 min (bands at 15 k-points) and 23 min (with a search for the band edges over many further k-points) on 16 vCPUs (Intel Xeon).", "Together these used 10 vCPU-hours."]}}